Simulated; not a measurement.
{"formula": "BaSnSi3O9", "space_group": "P-6c2", "property": "electric field gradients and quadrupole couplings", "method": {"name": "r²SCAN", "program": "dft", "known_error": "In our tests on 74 crystals, 83 quadrupole couplings of various elements lay typically 10% from the measured ones, and within 25% four times in five, though small ones can be far off."}, "notes": ["The gradients are for atoms at rest. Vzz is the tensor's principal value of largest size. A coupling is the size of eQVzz/h, for the isotope's tabulated quadrupole moment Q (Stone, IAEA, INDC(NDS)-0833, 2021). A site's number counts its element's sites in the structure's order.", "Spin–orbit coupling is left out, which can move the gradients at and beside Sn. In our tests it moved some heavy elements' by next to nothing, and Bi's in Bi₂Se₃ by over half.", "The remaining notes are on the crystal's structure and ground state.", "The gap in r²SCAN is typically 20 to 30% too narrow, by our tests."], "structure": {"cell": {"a": 6.753, "c": 9.888}, "sites": [["Ba", "2a", 0, 0, 0], ["Sn", "2c", "1/3", "2/3", 0], ["Si", "6k", 0.4479, 0.0503, 0.25], ["O", "6k", 0.4174, 0.2774, 0.25], ["O", "12l", 0.0873, 0.41, 0.1144]], "relaxed_in": "r²SCAN", "starting_structure": "a measured one from the Crystallography Open Database"}, "values": {"sites": {"Ba": {"Vzz_1e21_V_per_m2": 15.7, "asymmetry": 0.0, "isotope": "137Ba", "quadrupole_coupling_size_MHz": 89.5, "highest_NQR_line_MHz": 44.8}, "Sn": {"Vzz_1e21_V_per_m2": -0.79, "asymmetry": 0.0}, "Si": {"Vzz_1e21_V_per_m2": 2.74, "asymmetry": 0.51}, "O1": {"Vzz_1e21_V_per_m2": 7.99, "asymmetry": 0.4, "Vzz_axis": "at right angles to c", "isotope": "17O", "quadrupole_coupling_size_MHz": 4.95, "highest_NQR_line_MHz": 1.44}, "O2": {"Vzz_1e21_V_per_m2": 7.4, "asymmetry": 0.65, "Vzz_axis": "at 23° to its shortest bond (to Si)", "isotope": "17O", "quadrupole_coupling_size_MHz": 4.58, "highest_NQR_line_MHz": 1.28}}}, "ground_state": {"method": "r²SCAN", "program": "dft", "energy_above_hull_meV_per_atom": 0, "magnetic_order": "none"}, "notes_on_the_results": {"notes": ["By Löwdin's projections, O1's p orbital along the axis of Vzz holds 1.59 electrons, and the two across it 1.80 each on average; O2's p orbital along the axis of Vzz holds 1.59 electrons, and the two across it 1.79 each on average. These counts move charge from anions to cations, so they compare only between sites with like neighbours, and to about 0.03 electron. They can explain a change of tens of percent in a gradient, but no smaller one."]}, "run_times": {"this_property": ["r²SCAN single point with electric field gradients (28 atoms, 144 k-points): 21 s on 4 vCPUs (AMD EPYC).", "r²SCAN single point (28 atoms, 144 k-points): 30 s on 4 vCPUs (AMD EPYC).", "Together these used 3.4 vCPU-minutes."]}}